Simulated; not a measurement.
{"material": "amorphous Zn₃₁Sn₂₈In₂₄Si₁₇ oxide", "family": "amorphous oxide semiconductors", "design": {"base": "In", "second": "Sn", "second_percent": 28, "third": "Zn", "third_percent": 31, "fourth": "Si", "fourth_percent": 17}, "nominal_atomic_percent": {"In": 9.34, "O": 61.09, "Si": 6.61, "Sn": 10.89, "Zn": 12.06}, "method": "One cell of this glass, which learned potentials quenched from the melt and DFT then relaxed. One cell's values scatter about the glass's. Springs kept the hot anions from pairing. So fast a quench leaves more disorder than a real glass has, and the composition may really crystallise or unmix. VASP then calculated the cells in r²SCAN+rVV10 at one k-point, without spin. A cell counts as relaxed if no force is over 0.15 eV/Å. A learned potential proposes how the ions follow a strain or a field, and directions in which it slides are pinned. That can leave one cell's modulus a fifth too high. The moduli are Voigt's averages, an upper bound. Neighbours are counted within 1.32 times the cation's usual distance to its three nearest anions, and their means are over the cations. The mean bond length averages each kind of bond's median. The formation energy is from the elements' crystals and molecules, whose runs had their own cutoff and k-meshes, with no correction. The electrons' responses are plain r²SCAN's. ε∞ is from our DFT code, by perturbation theory on a 3×3×3 mesh, with the cells as VASP had relaxed them. The ions' part of κ is VASP's, with Born charges from a finite field at one k-point. The spectrum is VASP's, of independent electrons on a 3×3×3 mesh, with the empty bands raised by HSE06's shift. Tauc's line is fitted where α is 30,000 to 200,000 per cm, and no gap is given where it ends well below the cells' lowest transitions. The index is at 633 nm, from our DFT code's ε∞, with that spectrum's dispersion.", "check_against_measurements": {"summary": "Against measurements on dense films and bulk glasses of oxides and oxynitrides, this method's mean error, and its root-mean-square error in a change, were: density 1% low and 5% (45 cases); Young's modulus 18% low and 21% (29 cases); index 1% high and 3% (34 cases); dielectric constant κ 3% low and 37% (76 cases); Tauc gap 13% low and 23% (31 cases, and 1 with no value). Over amorphous materials of all sorts, they were 1% high and 2% for 50 bond lengths, and 1% high and 13% for 53 coordination numbers. No formation energy or thermal conductivity was compared. Those cases had ε∞ from VASP's finite field at one k-point, so the index and κ with our DFT code's ε∞ haven't been compared with measurements.", "properties": {"density": {"bar": "met", "least_change_taken_as_resolved": "12%"}, "Young's modulus": {"bar": "missed, with an error in a change of 21% (23% among films), against a bar of 11% and 64% for predicting no change", "least_change_taken_as_resolved": "26%"}, "refractive index": {"bar": "missed, with an error in a change of 4.1% among films, against a bar of 3.5% and 19% for predicting no change", "least_change_taken_as_resolved": "7%"}, "dielectric constant κ": {"bar": "missed, with an error in a change of 37% (45% among films), against a bar of 15% and 90% for predicting no change", "least_change_taken_as_resolved": "57%"}, "mean bond length": {"bar": "missed, with an error in a change of 2.7% among films, against a bar of 2% and 22% for predicting no change", "least_change_taken_as_resolved": "4%"}, "mean coordination number": {"bar": "missed, with an error in a change of 13% (15% among films), against a bar of 10% and 69% for predicting no change", "least_change_taken_as_resolved": "17%"}}}, "atoms_in_the_cell": {"In": 10, "O": 61, "Si": 6, "Sn": 11, "Zn": 12}, "density_g_per_cm3": 5.721, "youngs_modulus_gpa": 102.15, "mean_coordination": 5.0, "mean_bond_length_angstrom": 2.02, "formation_energy_ev_per_atom": -1.929, "static_dielectric_constant": 15.958, "refractive_index": 2.0, "bulk_modulus_gpa": 101.023, "shear_modulus_gpa": 38.36, "electronic_dielectric_constant": 3.842, "hse06_gap_between_levels_at_gamma_ev": 2.639, "failures": [], "structure_from_the_learned_potential": {"cubic_cell_side_angstrom": 10.869, "positions_angstrom": {"In": [[9.04, 5.92, 2.173], [2.424, 3.093, 5.951], [5.212, 9.831, 8.813], [0.406, 8.007, 4.198], [2.021, 5.184, 3.545], [4.582, 2.528, 9.44], [0.308, 7.194, 9.652], [2.277, 10.84, 10.408], [7.854, 6.726, 5.614], [8.018, 1.651, 8.266]], "O": [[2.553, 2.076, 9.812], [6.644, 2.981, 9.056], [5.798, 10.84, 4.44], [3.342, 10.577, 8.611], [10.86, 3.065, 10.288], [1.401, 6.753, 2.511], [3.781, 0.166, 2.941], [7.412, 1.792, 6.218], [0.519, 6.514, 7.596], [1.772, 5.719, 9.995], [9.168, 2.225, 2.039], [1.523, 9.265, 2.962], [6.987, 6.342, 10.068], [0.954, 3.866, 7.503], [9.706, 7.943, 2.786], [0.279, 9.988, 6.163], [3.804, 6.652, 0.638], [0.841, 1.455, 4.0], [0.681, 0.387, 0.917], [9.672, 2.748, 4.977], [9.983, 1.627, 7.497], [4.06, 3.24, 7.386], [7.415, 8.686, 4.836], [1.574, 1.394, 6.71], [0.803, 0.151, 8.89], [3.321, 10.268, 5.46], [7.358, 7.449, 7.645], [8.631, 4.749, 6.686], [6.874, 9.271, 10.141], [5.711, 5.362, 8.079], [9.91, 8.817, 9.519], [8.157, 5.279, 4.02], [6.696, 2.021, 1.044], [6.163, 10.048, 1.867], [9.987, 6.806, 5.399], [7.155, 7.426, 2.247], [10.135, 6.036, 0.239], [1.302, 8.635, 0.071], [2.111, 8.432, 7.704], [4.891, 5.095, 2.492], [5.399, 0.632, 10.1], [4.721, 4.33, 10.703], [3.545, 4.527, 4.809], [10.859, 4.507, 2.325], [0.886, 4.253, 4.948], [8.697, 10.129, 1.365], [5.698, 6.557, 5.276], [2.589, 4.35, 1.532], [6.968, 2.871, 3.422], [8.687, 0.834, 10.075], [4.98, 7.704, 8.926], [1.912, 7.035, 5.317], [8.887, 10.784, 4.509], [8.331, 10.302, 7.512], [4.309, 8.355, 2.778], [7.788, 4.373, 1.247], [5.967, 3.835, 5.601], [3.666, 9.703, 0.763], [5.762, 0.082, 7.158], [3.158, 6.047, 7.41], [4.077, 1.931, 4.867]], "Si": [[4.238, 0.339, 4.541], [4.585, 9.844, 2.135], [6.285, 6.734, 8.641], [4.03, 5.07, 1.107], [1.948, 7.041, 6.924], [7.687, 2.889, 1.953]], "Sn": [[7.885, 3.556, 5.14], [7.247, 10.555, 5.788], [8.134, 9.179, 3.028], [0.844, 2.209, 8.601], [2.52, 8.079, 1.594], [7.092, 0.221, 0.308], [10.576, 5.067, 6.373], [0.744, 4.64, 0.461], [10.431, 0.95, 5.513], [4.717, 5.19, 6.388], [2.144, 10.327, 7.051]], "Zn": [[10.407, 9.581, 0.525], [5.1, 3.541, 3.795], [6.849, 4.366, 10.385], [10.197, 10.186, 8.032], [1.43, 0.234, 2.727], [3.546, 6.327, 9.414], [10.581, 2.89, 3.272], [5.409, 2.05, 6.536], [8.17, 8.781, 8.769], [6.707, 7.756, 0.465], [10.035, 1.581, 0.437], [5.559, 6.839, 3.365]]}}, "structure_relaxed_by_dft": {"cubic_cell_side_angstrom": 10.836, "positions_angstrom": {"In": [[9.023, 5.926, 2.172], [2.393, 3.04, 5.866], [5.21, 9.796, 8.776], [0.357, 8.107, 4.272], [2.031, 5.27, 3.572], [4.576, 2.542, 9.397], [0.32, 7.199, 9.598], [2.295, 10.806, 10.38], [7.816, 6.695, 5.602], [7.998, 1.69, 8.237]], "O": [[2.563, 2.072, 9.776], [6.636, 3.0, 9.016], [5.774, 10.776, 4.397], [3.338, 10.516, 8.576], [0.001, 3.082, 10.249], [1.36, 6.74, 2.444], [3.763, 0.165, 2.908], [7.389, 1.763, 6.193], [0.493, 6.456, 7.565], [1.772, 5.711, 9.952], [9.169, 2.205, 2.062], [1.516, 9.251, 2.957], [6.952, 6.315, 10.055], [0.946, 3.831, 7.433], [9.686, 7.953, 2.796], [0.287, 9.911, 6.065], [3.813, 6.634, 0.641], [0.884, 1.485, 4.012], [0.716, 0.405, 0.922], [9.651, 2.744, 4.983], [9.957, 1.589, 7.477], [4.016, 3.211, 7.348], [7.389, 8.652, 4.822], [1.569, 1.363, 6.69], [0.827, 0.145, 8.859], [3.282, 10.217, 5.425], [7.335, 7.384, 7.625], [8.581, 4.709, 6.686], [6.851, 9.231, 10.119], [5.643, 5.322, 8.089], [9.877, 8.808, 9.509], [8.122, 5.256, 4.012], [6.709, 2.013, 1.017], [6.173, 10.024, 1.863], [9.936, 6.786, 5.388], [7.14, 7.403, 2.249], [10.096, 6.059, 0.22], [1.324, 8.629, 0.053], [2.06, 8.38, 7.699], [4.886, 5.077, 2.496], [5.415, 0.646, 10.03], [4.712, 4.295, 10.689], [3.522, 4.515, 4.791], [10.785, 4.527, 2.311], [0.869, 4.253, 4.891], [8.69, 10.115, 1.358], [5.663, 6.536, 5.292], [2.569, 4.349, 1.547], [6.947, 2.833, 3.409], [8.697, 0.841, 10.022], [4.959, 7.681, 8.898], [1.881, 7.019, 5.282], [8.865, 10.747, 4.491], [8.267, 10.245, 7.499], [4.306, 8.327, 2.777], [7.789, 4.363, 1.26], [5.936, 3.804, 5.585], [3.699, 9.663, 0.737], [5.697, 0.056, 7.089], [3.134, 6.018, 7.376], [4.059, 1.912, 4.83]], "Si": [[4.215, 0.316, 4.515], [4.594, 9.807, 2.121], [6.252, 6.689, 8.626], [4.015, 5.049, 1.115], [1.917, 6.994, 6.897], [7.689, 2.873, 1.952]], "Sn": [[7.847, 3.53, 5.122], [7.217, 10.508, 5.767], [8.095, 9.165, 3.008], [0.866, 2.211, 8.577], [2.514, 8.062, 1.586], [7.099, 0.216, 0.285], [10.518, 5.026, 6.329], [0.735, 4.666, 0.473], [10.408, 0.935, 5.488], [4.684, 5.144, 6.38], [2.121, 10.267, 7.035]], "Zn": [[10.406, 9.543, 0.57], [5.076, 3.516, 3.768], [6.837, 4.347, 10.383], [10.103, 10.248, 8.101], [1.482, 0.266, 2.725], [3.536, 6.318, 9.384], [10.591, 2.927, 3.288], [5.374, 2.018, 6.522], [8.151, 8.701, 8.754], [6.629, 7.722, 0.478], [10.035, 1.591, 0.449], [5.553, 6.808, 3.376]]}}, "run_times": ["r²SCAN response to a field in our DFT code, 4 runs (98 to 103 atoms): 28 to 36 s each on one H100."]}